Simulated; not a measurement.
{"molecule": "MgS", "what": "The cross section and rate for the ionisation of magnesium monosulfide by electrons, with its polarisability, in the gas", "formula": "MgS", "about": "Each species is calculated as one molecule in vacuum, in its lowest form found. Molecules are chosen to fill series, and some have never been made.", "series": ["The ions of MS, in the gas"], "method": {"structure": "The lowest form found of the neutral, a singlet, from starts that the learned potential OrbMol-v2 proposed. It was relaxed in ωB97X-D3(BJ), in PySCF.", "cross_section": "The binary-encounter-Bethe (BEB) model of Kim and Rudd (Phys. Rev. A 50, 3954), a formula with no fitted constant, on the binding and kinetic energies of Hartree–Fock orbitals from PySCF 2.15.1. Those are in def2-TZVP. The level with the largest share (96%) of the orbital that ωB97X-D3(BJ)'s ion lacks is moved to ωB97M-V's vertical ionisation energy, as is any that lies above that, and the others keep Hartree–Fock's energies, which are often too deep. The rates depend strongly on those levels, so they're rougher than the peak. It's the total over all the ions that a collision gives, but leaves out excitation followed by autoionisation. Orbitals of like energies are listed together. Atoms beyond Ne have that basis uncontracted, and SBKJC core potentials, after Huo and Kim (Chem. Phys. Lett. 319, 576). Ionisation from those cores is left out.", "on_G₀W₀'s_levels": "The same sum, on ωB97X-D3(BJ)'s orbitals in that basis, with their binding energies from PySCF's G₀W₀ (density-fitted, by analytic continuation), and with no level moved. Each estimates a band of the photoelectron spectrum, without spin–orbit coupling, though beyond about 20 eV a real band often breaks up into satellites. Levels that DFT puts deeper than 40 eV only keep DFT's energies, and are marked so. A level's make-up is Löwdin's, in the free atoms' orbitals.", "dipole_and_polarisability": "ωB97M-V without its VV10 term, in PySCF, with all electrons in x2c-TZVPPall and diffuse functions. The polarisability is the electronic part alone, from the dipole in small static fields."}, "checks_against_measurements": ["On 13 measured peak cross sections of main-group molecules (etchants, CO2 and halides of Si, Ga, Ge and Sn), BEB on Hartree–Fock's levels is off by a mean of 1.54 Å² (20.6%), and it misses the limits that were set beforehand (20% in values, 50% in their differences, and 85% of those with the right sign). Its mean signed error is -9.8%, and its largest is 3.71 Å². Its differences between related molecules are 38% off, and 10 of the 11 that are clearly not zero have the right sign. On those 13, BEB on G₀W₀'s levels is off by 22.7%, and misses the limits too. On 7 more (alcohols, oxides of nitrogen and C2H2), which are too few to judge, the two are off by 12.5% and 20.6%, or 16.1% and 19.5% with a rough value for SiMe4.", "The rates, and the cross sections away from the peak, aren't checked.", "On 240 measured photoelectron bands up to 20 eV, of 50 small closed-shell molecules with no metal (matched in order), G₀W₀ is off by a mean of 0.24 eV (1.6%) and at most 1.0 eV, which passes the limit of 3% that was set beforehand. On 58 measured first bands of closed shells, many with heavy atoms, G₀W₀ is off by a mean of 0.15 eV (1.3%) and at most 0.5 eV, which passes the limit of 3% that was set beforehand. Radicals' aren't checked.", "On 16 measured polarisabilities (of hydrides, halides, three metallocenes and OsO4), ωB97M-V is off by a mean of 0.31 Å³ (3.6%), which passes the limit of 6% that was set beforehand, as do its trends. It had no case like this one, so this counts as unchecked."], "vertical_ionisation_energy_eV": {"ωB97M-V": 7.68, "PBE0-D3(BJ)": 7.72, "r²SCAN-D4": 7.75, "B2GP-PLYP-D3(BJ)": 7.76, "CCSD(T)": 7.84}, "Hartree–Fock_orbitals_[binding_eV,kinetic_eV,electrons]": [[8.1, 15.6, 4, "moved to the ionisation energy"], [9.1, 12.9, 2], [21.9, 11.2, 2]], "BEB_cross_section_Å²": {"8 eV": 0.231, "10 eV": 1.98, "12 eV": 3.81, "15 eV": 5.9, "20 eV": 8.02, "30 eV": 9.86, "50 eV": 10.2, "70 eV": 9.5, "100 eV": 8.32, "200 eV": 5.72, "500 eV": 3.02, "1000 eV": 1.75}, "its_peak": {"eV": 42, "Å²": 10.3}, "BEB_rate_coefficient_for_Maxwellian_electrons_m³_per_s": {"kT = 2 eV": {"value": 1.9e-15, "with_the_methods'_highest_and_lowest_ionisation_energies": [1.8e-15, 1.9e-15]}, "kT = 3 eV": {"value": 9.5e-15, "with_the_methods'_highest_and_lowest_ionisation_energies": [8.9e-15, 9.5e-15]}, "kT = 5 eV": {"value": 3.8e-14, "with_the_methods'_highest_and_lowest_ionisation_energies": [3.6e-14, 3.8e-14]}, "kT = 10 eV": {"value": 1.2e-13, "with_the_methods'_highest_and_lowest_ionisation_energies": [1.2e-13, 1.2e-13]}}, "on_G₀W₀'s_levels": {"G₀W₀_levels_[binding_eV,kinetic_eV,electrons,make-up]": [[7.8, 15.8, 4, "96% S 3p"], [9.2, 13.0, 2, "66% S 3p, 28% Mg 3s"], [18.3, 11.4, 2, "92% S 3s"]], "BEB_cross_section_Å²": {"8 eV": 0.149, "10 eV": 1.8, "12 eV": 3.58, "15 eV": 5.63, "20 eV": 7.8, "30 eV": 9.81, "50 eV": 10.2, "70 eV": 9.53, "100 eV": 8.37, "200 eV": 5.76, "500 eV": 3.04, "1000 eV": 1.76}, "its_peak": {"eV": 42, "Å²": 10.3}, "BEB_rate_coefficient_for_Maxwellian_electrons_m³_per_s": {"kT = 2 eV": 1.8e-15, "kT = 3 eV": 8.9e-15, "kT = 5 eV": 3.6e-14, "kT = 10 eV": 1.2e-13}, "agreement": "Its first level, at 7.79 eV, is 1% above ωB97M-V's vertical ionisation energy without its spin–orbit shift. Its peak is within 1% of that on Hartree–Fock's levels, and its rate at kT = 3 eV is 6% below theirs."}, "in_ωB97M-V": {"dipole_moment_D": 8.09, "mean_polarisability_Å³": 11.3}, "atoms_in_ωB97X-D3(BJ)_Å": "Mg 0.000 0.000 0.000; S -1.725 0.378 1.171", "run_times": ["ωB97X-D3(BJ) relaxations of a neutral species, with its vibrations, and its single points in four functionals and with spin–orbit coupling, and its ions at that structure, its Hartree–Fock orbitals and its dipole in small fields, in PySCF (2 atoms): 63 s on 4 vCPUs (AMD EPYC).", "ωB97X-D3(BJ) single points of a neutral and its cation, with the neutral's Hartree–Fock orbitals and G0W0 levels, in PySCF (2 atoms): 12 s on 4 vCPUs (AMD EPYC)."]}